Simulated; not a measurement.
{"formula": "Cu13Ga2", "space_group": "P-1", "property": "relaxed structure and formation energy", "method": {"name": "r²SCAN", "program": "dft", "known_error": "On alloys and other crystals with few anions or none in our tests, it missed measured formation enthalpies by 0.05 eV per atom and volumes by 1.5% on average. Its competing phases and elements may have used any of our builds. Put on one zero, their energies agreed within 0.13 meV per atom in nine of ten, but about one magnetic run in fifty ended in another state."}, "notes": ["A learned potential took the relaxation's first steps, and DFT finished it. No distortion of lower symmetry was looked for, except any that an order of spins or orbitals brings, so the crystal may be unstable against one.", "The hull is built from a list of measured and predicted phases of these elements, in the same method. Most of those were relaxed by a learned potential and then loosely by DFT, which in a few left the potential's cell as it was.", "In our tests the cohesive energies of 22 transition metals missed by 0.4 eV per atom on average, and a compound carries its elements' errors in proportion.", "The states at the Fermi level are averaged over about 0.1 eV.", "A label such as Cu1 counts that element's sites, in the structure's order.", "The formation energy is relative to fcc Cu and α-Ga.", "Our list of phases has no other structure of this formula, so none was compared."], "structure": {"cell": {"a": 4.426, "b": 6.281, "c": 6.784, "alpha": 108.59, "beta": 96.23, "gamma": 89.6}, "sites": [["Cu", "1a", 0, 0, 0], ["Cu", "2i", 0.1366, 0.2668, 0.801], ["Cu", "2i", 0.2013, 0.4033, 0.195], ["Cu", "2i", 0.2701, 0.5327, 0.6028], ["Cu", "2i", 0.3342, 0.6661, 0.0011], ["Cu", "2i", 0.3943, 0.7987, 0.4], ["Cu", "2i", 0.4664, 0.9338, 0.8039], ["Ga", "2i", 0.073, 0.1417, 0.3947]], "relaxed_in": "r²SCAN", "before_relaxation": {"source": "a calculated one from the Alexandria database", "space_group": "P-1", "cell": {"a": 4.44, "b": 6.37, "c": 6.921, "alpha": 107.99, "beta": 95.87, "gamma": 90.75}, "sites": [["Cu", "1a", 0, 0, 0], ["Cu", "2i", 0.1368, 0.2669, 0.8017], ["Cu", "2i", 0.2024, 0.404, 0.1947], ["Cu", "2i", 0.2693, 0.5324, 0.603], ["Cu", "2i", 0.3333, 0.6664, 0.0006], ["Cu", "2i", 0.394, 0.7987, 0.3997], ["Cu", "2i", 0.4661, 0.9343, 0.8039], ["Ga", "2i", 0.0723, 0.1425, 0.3942]]}}, "values": {"formation_energy_eV_per_atom": -0.046, "energy_above_hull_meV_per_atom": 13, "cohesive_energy_eV_per_atom": 3.8, "band_gap_eV": 0.0, "states_at_fermi_level_per_eV_per_atom": 0.29, "unenhanced_sommerfeld_coefficient_mJ_per_K2_per_mol_of_atoms": 0.67, "density_g_per_cm3": 9.03, "volume_Å3_per_atom": 11.84, "magnetic_order": "none", "dimensions_of_bonding": 3, "is_polar": false, "nearest_neighbours_Å": {"Cu–Cu": 2.51, "Cu–Ga": 2.52}, "neighbours": {"Cu1": "2 Ga at 2.52 Å and 10 Cu at 2.54 to 2.58 Å [cuboctahedron]", "Cu2 and Cu7": "10 Cu at 2.51 to 2.61 Å and 2 Ga at 2.52 to 2.61 Å [cuboctahedron]", "Cu3": "11 Cu at 2.52 to 2.61 Å and 1 Ga at 2.54 Å [cuboctahedron]", "Cu4": "2 Ga at 2.52 and 2.54 Å and 10 Cu at 2.54 to 2.61 Å [cuboctahedron]", "Cu5": "12 Cu at 2.52 to 2.56 Å [cuboctahedron]", "Cu6": "9 Cu at 2.53 to 2.61 Å and 3 Ga (1 at 2.57 and 2 at 2.58 Å) [cuboctahedron]", "Ga": "11 Cu at 2.52 to 2.61 Å and 1 Ga at 2.73 Å [cuboctahedron]"}, "lowest_mixture_of_other_formulas": [{"formula": "Cu5Ga", "space_group": "P-62m", "share_of_atoms": 0.8, "formation_energy_eV_per_atom": -0.075, "structure_is_by_analogy": true}, {"formula": "Cu", "share_of_atoms": 0.2}], "energy_above_that_mixture_meV_per_atom": 13}, "notes_on_the_results": {"notes": ["The relaxed crystal is itself among the listed phases, one from Alexandria.", "No lower state came from starting with parallel spins."]}, "run_times": {"relaxation_and_ground_state": ["The learned potential PET-MAD, first guess at the structure, which DFT may not use (15 atoms): 15 s on 4 vCPUs (AMD EPYC).", "r²SCAN single point, 2 runs (15 atoms, spin-polarised): 26 s (54 k-points) and 1.7 min (200 k-points, light settings) on 4 vCPUs.", "r²SCAN single point, 3 runs (15 atoms): from 17 s (200 k-points, light settings) to 34 s (528 k-points) on 16 vCPUs (AMD EPYC), summing to 69 s.", "r²SCAN relaxation, 2 runs (15 atoms): 18 s (210 k-points, 7 steps) and 57 s (528 k-points, 5 steps) on 16 vCPUs (AMD EPYC).", "r²SCAN single point with band energies (15 atoms, 250 k-points, bands at 644 k-points): 43 s on 16 vCPUs (AMD EPYC).", "Together these used 60 vCPU-minutes."]}}